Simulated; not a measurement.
{"formula": "BeZnSn2As4", "space_group": "I-4", "property": "point defect", "of": {"defect": "Cr on Sn's site", "site": ["Sn", "2d", 0, 0.5, 0.75]}, "method": {"name": "HSE06 supercell at one k-point, with the atoms held where r²SCAN left them after a search in PBEsol, and corrected for its size", "program": "VASP 6.6.1, with our DFT code for the band gap and the permittivities, our DFT code for the step to the valence-band top, and pydefect 0.10.1 for the correction", "known_error": "Twelve levels of V to Ni in five semiconductors, none an oxide or halide, lay 0.2 eV too near the valence band on average and up to 0.75. Any check of this hybrid's levels against measurement, here or in the notes, used r²SCAN's step from the supercell's highest filled level to the valence-band top. None was repeated with the hybrid's own step, which is used here. That step is calculated in our DFT code, and is taken to be the same in VASP."}, "notes": ["Only the nearest neighbours are listed, so longer bonds may be left out.", "The remaining notes are on the crystal's structure and ground state.", "With spin–orbit coupling a gap in r²SCAN is usually too narrow, so it needn't be nearer the real one than the gap without."], "caution": "Some of these results are doubtful; see the notes after them.", "values": {"host_band_gap_eV": 1.15, "stable_charges": [0, -1, -2], "transition_levels": [{"charges": "0/-1", "above_valence_band_eV": 0.22, "below_conduction_band_eV": 0.93}, {"charges": "-1/-2", "above_valence_band_eV": 0.97, "below_conduction_band_eV": 0.18}]}, "structure": {"cell": {"a": 5.73, "c": 11.554}, "sites": [["Be", "2a", 0, 0, 0], ["Zn", "2c", 0, 0.5, 0.25], ["Sn", "2b", 0, 0, 0.5], ["Sn", "2d", 0, 0.5, 0.75], ["As", "8g", 0.2119, 0.2362, 0.1197]], "relaxed_in": "r²SCAN", "starting_structure": "a calculated one from the Open Quantum Materials Database"}, "ground_state": {"method": "r²SCAN", "program": "our DFT code", "energy_above_hull_meV_per_atom": 5, "magnetic_order": "none"}, "notes_on_the_results": {"notes": ["Charges from +2 to −2 were calculated, in a supercell of 48 atoms whose images lie 10.7 Å apart. There, at one mean-value k-point, away from Γ, VASP relaxed 28 defect structures with PBEsol, and then, with r²SCAN, the best at each charge that the defect held. A relaxation stops, often at its first step in the second functional, once it is predicted to gain under 4 meV more in the first or 8 meV in the second, and that gain is counted. One that runs out of steps may have up to 50 meV left. The size correction (after Kumagai and Oba) uses a static permittivity of 14.3 to 14.4 by axis. Of two sites it is on the one that is lowest at a charge of +2, by 0.11 eV in PBEsol. Its other charges were started only there, and on another site its levels may differ.", "VASP then ran HSE06 on four of the defect's structures and on the perfect cell, with the atoms held. Those are the states that were stable in r²SCAN or might become so, with any other spin that lay lowest in PBEsol but that neither of the two could hold, and the hybrid hasn't tested any other charge. The valence-band top is the perfect cell's highest level, moved by HSE06's own step from its k-point to the true top, and the gap of 1.2 eV is HSE06's by our DFT code. These values leave out spin–orbit coupling, which narrows the ground state's gap by 0.11 eV. The step from the perfect cell's highest filled level to the valence-band top is 0.55 eV, by two HSE06 runs in our DFT code on r²SCAN's structures: the perfect supercell at its one k-point, and the crystal's own cell on a k-mesh. Having only one k-point shifts that level, usually downwards through the exact exchange, and counting the step from it cancels that error.", "As the Fermi level rises through the gap, the defect's charge goes from 0 to −1, then −2. (0/−1) lies 0.22 eV above the valence-band top and 0.93 eV below the conduction-band bottom. (−1/−2) lies 0.97 eV above the valence-band top and 0.18 eV below the conduction-band bottom. No positive state was found to be stable in the gap.", "Counting from the valence-band top, the study from r²SCAN's energies, in the same gap, has (0/−1) at 0.45 eV; (−1/−2) at 1.09 eV.", "At a charge of 0, with two unpaired electrons and 78% of the atoms' spin on one Cr, it has 4 As at 2.44 Å, where Sn had 4 As at 2.61 Å. At a charge of −1, with three unpaired electrons and 85% of the atoms' spin on one Cr, it has 4 As at 2.47 Å, where Sn had 4 As at 2.61 Å. At a charge of −2, with four unpaired electrons and 90% of the atoms' spin on one Cr, it has 4 As at 2.47 to 2.52 Å, where Sn had 4 As at 2.61 Å.", "In HSE06 some of the charge is in a band at a charge of +2, so that state is left out.", "Where Cr has a partly filled d or f shell, its levels are less sure, since its structures and spins come from semilocal functionals, and a hybrid too can misplace such a shell. That near the conduction-band bottom, and at so high a charge, (−1/−2) may not lie in the gap at all, given the error of the correction for the cell's size.", "The remaining notes are on the crystal's structure and ground state.", "At its size, the gap in r²SCAN is typically 20 to 40% too narrow, by our tests, and can be under half the real one."]}, "run_times": {"this_property": ["Our DFT code, r²SCAN single point (8 atoms, 4×4×4 k-mesh): 10 s on 4 vCPUs (Intel Xeon Platinum 8488C).", "Our DFT code, HSE06 single point with band energies (8 atoms, 75 k-points, bands at 2 k-points): 56 s on 16 vCPUs (AMD EPYC).", "Our DFT code, r²SCAN single point with band energies (8 atoms, 5×5×5 k-mesh, bands at 4 k-points): 11 s on 4 vCPUs (Intel Xeon Platinum 8488C).", "Our DFT code, r²SCAN DFPT Γ-point phonons, permittivity and Born charges with their ground state (8 atoms, 200 k-points, further k-points of its own for the field's response): 5.3 min on 4 vCPUs (Intel Xeon 6975P-C).", "pydefect, finite-size charge corrections, 28 runs: 2 to 3 s each on 4 vCPUs, summing to 59 s.", "Our DFT code, HSE06 single point of the perfect supercell for the step to the valence-band top (48 atoms, 1 k-point): 10 s on 16 vCPUs (Intel Xeon).", "Our DFT code, HSE06 single point with band edges for the step to the valence-band top (8 atoms, 125 k-points): 10 s on 16 vCPUs (Intel Xeon).", "Its runs, timed or not, include those on the perfect crystal, and the semilocal search for the defect's structures."]}}